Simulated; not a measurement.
{"formula": "Ca2AlNbO6", "space_group": "P2_1/c", "property": "Seebeck coefficient against doping and temperature", "of": {"carriers": "electrons"}, "method": {"name": "Boltzmann equation at a constant relaxation time, on HSE06's bands with spin–orbit coupling, as our own script fitted them to its levels and r²SCAN's", "program": "The DFT code and BoltzTraP2 26.3.1"}, "notes": ["BoltzTraP2 interpolated the bands from 246 k-points that symmetry leaves distinct, and misses further points near the edges by about 1 meV.", "Each mass is that of one parabolic band with as many electrons and the same conductivity or Seebeck coefficient.", "The values without an axis are for grains of all orientations side by side. In so low a symmetry the axes are the conductivity's principal ones, which are found anew at each doping and temperature.", "While one sign of carrier conducts, the coefficient depends on how the relaxation time changes with energy, and not on its length. The second set of values has scattering in proportion to the density of states, which in doped crystals missed measurements by more, nearly always falling short, and sometimes had the wrong sign.", "Doping only moves the Fermi level in the static crystal's bands, which is crude at 10²¹ per cm³. Phonon drag and polarons are left out, and whether the crystal can be so doped or so heated isn't calculated.", "The remaining notes are on the crystal's structure and ground state.", "In a wide-gap oxide of Ti, V, Nb, Ta, Mo or W, the gap in r²SCAN is typically 0 to 15% below the measured edge of absorption, by our tests."], "caution": "Some of these results are doubtful; see the notes after them.", "values": {"net_doping_per_cm3": [1e+18, 1e+19, 1e+20, 1e+21], "seebeck_coefficient_microvolt_per_K": {"300 K": [-595, -400, -225, -112], "600 K": [-745, -547, -354, -183], "900 K": [-807, -608, -411, -222]}, "seebeck_coefficient_with_scattering_by_density_of_states_microvolt_per_K": {"300 K": [-488, -292, -119, -30], "600 K": [-620, -422, -232, -83], "900 K": [-701, -503, -308, -132]}, "seebeck_coefficient_by_axis_microvolt_per_K": {"best conducting": {"300 K": [-592, -396, -218, -99], "600 K": [-730, -532, -338, -197], "900 K": [-822, -623, -426, -235]}, "second": {"300 K": [-599, -404, -233, -125], "600 K": [-762, -564, -370, -169], "900 K": [-793, -595, -398, -209]}, "third": {"300 K": [-594, -399, -225, -116], "600 K": [-746, -548, -354, -182], "900 K": [-805, -607, -410, -220]}}, "conductivity_over_relaxation_time_1e18_per_ohm_m_s": {"300 K": [0.015, 0.15, 1.4, 12], "600 K": [0.012, 0.12, 1.2, 10], "900 K": [0.0094, 0.093, 0.93, 8.6]}, "conductivity_over_relaxation_time_by_axis_1e18_per_ohm_m_s": {"best conducting": {"300 K": [0.019, 0.19, 1.8, 14], "600 K": [0.014, 0.14, 1.3, 11], "900 K": [0.01, 0.1, 1.0, 9.8]}, "second": {"300 K": [0.014, 0.14, 1.3, 12], "600 K": [0.012, 0.12, 1.2, 11], "900 K": [0.01, 0.1, 0.99, 8.9]}, "third": {"300 K": [0.012, 0.12, 1.2, 9.9], "600 K": [0.0098, 0.098, 0.96, 8.7], "900 K": [0.0077, 0.077, 0.76, 7.1]}}, "fermi_level_above_the_conduction_band_bottom_eV": {"300 K": [-0.1, -0.04, 0.02, 0.13], "600 K": [-0.29, -0.17, -0.05, 0.09], "900 K": [-0.52, -0.34, -0.16, 0.04]}, "conductivity_mass_in_electron_masses": {"300 K": [1.9, 1.9, 2.0, 2.3], "600 K": [2.4, 2.4, 2.4, 2.7], "900 K": [3.0, 3.0, 3.0, 3.3]}, "seebeck_mass_in_electron_masses": {"300 K": [2.2, 2.2, 2.6, 4.2], "600 K": [3.5, 3.5, 3.6, 4.1], "900 K": [3.8, 3.8, 3.8, 3.9]}, "highest_power_factor_over_relaxation_time_1e10_W_per_m_K2_s": {"300 K": 15, "600 K": 35, "900 K": 42}, "doping_at_that_power_factor_per_cm3": {"300 K": 1e+21, "600 K": 1e+21, "900 K": 1e+21}, "seebeck_coefficient_at_that_power_factor_microvolt_per_K": {"300 K": -112, "600 K": -183, "900 K": -222}, "gap_of_these_bands_eV": 5.09}, "structure": {"cell": {"a": 5.36, "b": 5.425, "c": 9.297, "beta": 125.07}, "sites": [["Ca", "4e", 0.2413, 0.0369, 0.749], ["Al", "2a", 0, 0, 0], ["Nb", "2d", 0.5, 0, 0.5], ["O", "4e", 0.1698, 0.2171, 0.4625], ["O", "4e", 0.2449, 0.7085, 0.462], ["O", "4e", 0.3172, 0.0164, 0.245]], "relaxed_in": "r²SCAN", "starting_structure": "a calculated one from the Open Quantum Materials Database"}, "ground_state": {"method": "r²SCAN", "program": "dft", "energy_above_hull_meV_per_atom": 0, "magnetic_order": "none"}, "notes_on_the_results": {"notes": ["The bands are r²SCAN's, corrected by a fit to HSE06's own levels at 38 k-points. Near the edges the fit misses a point that is left out of it by about 5 meV, on average.", "The bands have a gap of 5.09 eV, against a gap of 4.02 eV in r²SCAN with spin–orbit coupling.", "Within 0.3 eV of their bottom, the conduction bands have minima at Γ (one valley), at Γ (one valley, 0.07 eV higher), at Γ (one valley, 0.18 eV higher) and at the zone-boundary point k = (0.5, 0.5, −0.5) (one valley, 0.19 eV higher). Here k is in the reciprocal axes of the conventional cell. Valleys with a barrier of under 15 meV between them count as one.", "The highest power factor is sought among the dopings of 10¹⁷ to 10²¹ per cm³ that give the coefficient the carriers' own sign, and leave the Fermi level within 0.5 eV of the gap. At 300, 600 and 900 K it is still rising at one of those limits."], "on_the_method": {"known_error": "In our only tests with gaps over 1 eV in r²SCAN, on three oxides and TiCoSb, whose gaps reach 2.2 eV, it fell short of all 14 measured coefficients, typically by a third."}}, "run_times": {"this_property": ["r²SCAN+SOC single point with band energies, 6 runs (20 atoms, 36 k-points): from 12 s (bands at 4 k-points) to 42 s (bands at 73 k-points) on 16 vCPUs (AMD EPYC), summing to 2.9 min.", "Gaussian-process model of a hybrid's correction to the bands, 3 runs: 2 to 3 s each on 4 vCPUs (AMD EPYC), summing to 8 s.", "HSE06+SOC single point with band energies, 2 runs (20 atoms, 18 k-points, light settings): 1.9 min (bands at 12 k-points) and 3.0 min (bands at 18 k-points) on 16 vCPUs (AMD EPYC).", "BoltzTraP2, band interpolation and Boltzmann transport (20 atoms, 20 bands, 246 irreducible k-points): 7 s on 4 vCPUs (AMD EPYC).", "BoltzTraP2, band interpolation and search for valleys (20 atoms, 20 bands, 246 irreducible k-points): 2 s on 4 vCPUs (Intel Xeon).", "Together these used 2.1 vCPU-hours."]}}